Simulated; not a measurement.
{"material": "amorphous In₅₃Zn₂₈Ga₁₉ oxide", "family": "amorphous oxide semiconductors", "design": {"base": "In", "second": "Zn", "second_percent": 28, "third": "Ga", "third_percent": 19, "fourth": null, "fourth_percent": 0}, "nominal_atomic_percent": {"Ga": 8.05, "In": 22.46, "O": 57.63, "Zn": 11.86}, "method": "One cell of this glass, which learned potentials quenched from the melt and DFT then relaxed. One cell's values scatter about the glass's. Springs kept the hot anions from pairing. So fast a quench leaves more disorder than a real glass has, and the composition may really crystallise or unmix. VASP then calculated the cells in r²SCAN+rVV10 at one k-point, without spin. A cell counts as relaxed if no force is over 0.15 eV/Å. A learned potential proposes how the ions follow a strain or a field, and directions in which it slides are pinned. That can leave one cell's modulus a fifth too high. The moduli are Voigt's averages, an upper bound. Neighbours are counted within 1.32 times the cation's usual distance to its three nearest anions, and their means are over the cations. The mean bond length averages each kind of bond's median. The formation energy is from the elements' crystals and molecules, whose runs had their own cutoff and k-meshes, with no correction. The electrons' responses are plain r²SCAN's. ε∞ is from our DFT code, by perturbation theory on a 3×3×3 mesh, with the cells as VASP had relaxed them. The ions' part of κ is VASP's, with Born charges from a finite field at one k-point. The spectrum is VASP's, of independent electrons on a 3×3×3 mesh, with the empty bands raised by HSE06's shift. Tauc's line is fitted where α is 30,000 to 200,000 per cm, and no gap is given where it ends well below the cells' lowest transitions. The index is at 633 nm, from our DFT code's ε∞, with that spectrum's dispersion.", "check_against_measurements": {"summary": "Against measurements on dense films and bulk glasses of oxides and oxynitrides, this method's mean error, and its root-mean-square error in a change, were: density 1% low and 5% (45 cases); Young's modulus 18% low and 21% (29 cases); index 1% high and 3% (34 cases); dielectric constant κ 3% low and 37% (76 cases); Tauc gap 13% low and 23% (31 cases, and 1 with no value). Over amorphous materials of all sorts, they were 1% high and 2% for 50 bond lengths, and 1% high and 13% for 53 coordination numbers. No formation energy or thermal conductivity was compared. Those cases had ε∞ from VASP's finite field at one k-point, so the index and κ with our DFT code's ε∞ haven't been compared with measurements.", "properties": {"density": {"bar": "met", "least_change_taken_as_resolved": "12%"}, "Young's modulus": {"bar": "missed, with an error in a change of 21% (23% among films), against a bar of 11% and 64% for predicting no change", "least_change_taken_as_resolved": "26%"}, "refractive index": {"bar": "missed, with an error in a change of 4.1% among films, against a bar of 3.5% and 19% for predicting no change", "least_change_taken_as_resolved": "7%"}, "dielectric constant κ": {"bar": "missed, with an error in a change of 37% (45% among films), against a bar of 15% and 90% for predicting no change", "least_change_taken_as_resolved": "57%"}, "mean bond length": {"bar": "missed, with an error in a change of 2.7% among films, against a bar of 2% and 22% for predicting no change", "least_change_taken_as_resolved": "4%"}, "mean coordination number": {"bar": "missed, with an error in a change of 13% (15% among films), against a bar of 10% and 69% for predicting no change", "least_change_taken_as_resolved": "17%"}}}, "atoms_in_the_cell": {"Ga": 8, "In": 22, "O": 56, "Zn": 11}, "density_g_per_cm3": 6.118, "youngs_modulus_gpa": 100.818, "mean_coordination": 4.854, "mean_bond_length_angstrom": 2.056, "formation_energy_ev_per_atom": -1.75, "static_dielectric_constant": 13.755, "refractive_index": 2.122, "bulk_modulus_gpa": 95.52, "shear_modulus_gpa": 38.071, "electronic_dielectric_constant": 4.233, "hse06_gap_between_levels_at_gamma_ev": 2.21, "failures": [], "structure_from_the_learned_potential": {"cubic_cell_side_angstrom": 10.896, "positions_angstrom": {"Ga": [[9.854, 6.989, 5.32], [1.557, 10.471, 6.284], [4.123, 9.332, 4.692], [5.514, 4.174, 8.768], [5.117, 5.919, 6.17], [8.74, 7.928, 2.275], [4.291, 5.347, 3.084], [0.575, 2.176, 0.742]], "In": [[5.421, 7.756, 9.175], [6.54, 10.66, 3.503], [10.381, 2.265, 7.165], [2.549, 7.296, 6.758], [10.638, 8.157, 8.284], [0.331, 4.933, 9.316], [7.903, 10.797, 8.847], [2.631, 2.242, 7.888], [3.8, 1.224, 1.724], [6.186, 6.072, 0.89], [3.748, 8.65, 1.488], [6.537, 2.973, 1.825], [9.272, 5.02, 1.628], [9.819, 10.171, 3.699], [1.351, 1.737, 4.111], [1.598, 4.447, 5.719], [8.225, 5.459, 7.532], [1.353, 6.909, 3.552], [7.023, 8.395, 6.486], [2.21, 10.371, 9.867], [8.452, 2.941, 9.985], [4.642, 2.602, 4.873]], "O": [[5.337, 4.586, 4.427], [0.089, 5.222, 2.705], [3.348, 10.587, 5.852], [8.121, 3.735, 3.06], [9.268, 3.736, 8.242], [2.727, 2.641, 5.837], [6.256, 9.827, 8.115], [5.111, 5.588, 9.927], [8.464, 0.856, 4.299], [7.703, 6.349, 2.482], [1.387, 6.584, 8.394], [2.884, 10.517, 0.91], [5.697, 1.648, 6.37], [8.452, 0.958, 10.542], [8.774, 0.945, 7.273], [5.86, 1.695, 3.337], [10.358, 3.615, 0.063], [7.269, 7.204, 8.232], [10.855, 1.815, 2.488], [1.87, 7.781, 1.79], [3.364, 5.374, 6.377], [6.383, 6.863, 5.225], [3.911, 3.27, 9.168], [4.88, 4.321, 1.579], [5.871, 9.789, 5.361], [0.576, 0.817, 10.421], [3.712, 8.398, 10.23], [6.197, 4.764, 7.197], [4.575, 9.941, 2.972], [7.589, 4.337, 0.444], [1.051, 3.676, 7.778], [1.891, 5.367, 10.827], [8.838, 5.485, 5.54], [9.556, 7.089, 0.787], [0.638, 10.766, 4.706], [2.964, 7.933, 4.707], [0.935, 8.744, 10.036], [3.206, 2.013, 3.446], [10.174, 7.876, 3.706], [2.31, 2.838, 0.938], [9.256, 8.289, 6.49], [6.693, 7.876, 0.0], [7.917, 9.198, 3.324], [4.621, 7.564, 7.233], [6.555, 2.686, 9.127], [3.69, 0.543, 8.743], [9.237, 9.32, 9.452], [1.341, 8.959, 7.205], [4.713, 6.908, 2.203], [0.735, 6.371, 5.547], [5.51, 1.515, 0.654], [2.541, 5.055, 3.515], [10.844, 2.943, 5.175], [9.653, 6.326, 8.949], [1.053, 0.874, 7.501], [9.956, 9.626, 1.667]], "Zn": [[1.604, 4.561, 1.768], [7.473, 1.279, 5.938], [7.328, 5.423, 4.214], [9.434, 2.56, 3.743], [5.066, 1.572, 9.714], [3.561, 4.297, 10.839], [4.907, 10.858, 7.073], [8.408, 7.572, 10.024], [2.259, 7.135, 10.07], [9.942, 10.607, 0.008], [0.268, 8.259, 0.901]]}}, "structure_relaxed_by_dft": {"cubic_cell_side_angstrom": 10.845, "positions_angstrom": {"Ga": [[9.811, 6.934, 5.282], [1.566, 10.412, 6.243], [4.14, 9.268, 4.674], [5.479, 4.145, 8.714], [5.104, 5.908, 6.124], [8.67, 7.905, 2.251], [4.266, 5.306, 3.059], [0.546, 2.15, 0.713]], "In": [[5.396, 7.782, 9.111], [6.528, 10.634, 3.481], [10.318, 2.242, 7.127], [2.537, 7.249, 6.74], [10.579, 8.134, 8.247], [0.335, 4.918, 9.276], [7.814, 10.782, 8.862], [2.615, 2.224, 7.856], [3.728, 1.262, 1.652], [6.143, 6.05, 0.864], [3.74, 8.637, 1.473], [6.528, 2.94, 1.793], [9.228, 5.011, 1.605], [9.769, 10.082, 3.731], [1.358, 1.718, 4.076], [1.596, 4.413, 5.695], [8.18, 5.432, 7.494], [1.359, 6.863, 3.532], [7.035, 8.388, 6.432], [2.189, 10.293, 9.787], [8.418, 2.939, 9.929], [4.634, 2.598, 4.862]], "O": [[5.332, 4.579, 4.409], [0.079, 5.206, 2.711], [3.351, 10.539, 5.804], [8.103, 3.718, 3.006], [9.219, 3.719, 8.185], [2.722, 2.615, 5.811], [6.2, 9.778, 8.122], [5.076, 5.587, 9.855], [8.463, 0.841, 4.318], [7.639, 6.322, 2.457], [1.394, 6.548, 8.373], [2.817, 10.473, 0.905], [5.654, 1.673, 6.395], [8.407, 0.977, 10.553], [8.711, 0.934, 7.274], [5.92, 1.734, 3.38], [10.303, 3.613, 0.061], [7.23, 7.184, 8.176], [10.808, 1.806, 2.467], [1.877, 7.74, 1.774], [3.361, 5.325, 6.37], [6.365, 6.87, 5.177], [3.885, 3.242, 9.141], [4.852, 4.266, 1.561], [5.878, 9.789, 5.357], [0.559, 0.819, 10.307], [3.681, 8.397, 10.164], [6.178, 4.732, 7.143], [4.591, 9.881, 2.952], [7.537, 4.343, 0.406], [1.041, 3.65, 7.752], [1.869, 5.338, 10.803], [8.795, 5.428, 5.503], [9.505, 7.046, 0.768], [0.68, 10.67, 4.64], [2.965, 7.869, 4.681], [0.893, 8.7, 10.007], [3.227, 1.954, 3.435], [10.142, 7.826, 3.673], [2.289, 2.815, 0.918], [9.24, 8.281, 6.425], [6.644, 7.881, 0.012], [7.86, 9.128, 3.374], [4.594, 7.561, 7.174], [6.525, 2.649, 9.084], [3.666, 0.525, 8.702], [9.163, 9.293, 9.391], [1.368, 8.928, 7.22], [4.662, 6.865, 2.159], [0.742, 6.339, 5.543], [5.506, 1.452, 0.67], [2.521, 4.991, 3.522], [10.799, 2.92, 5.144], [9.608, 6.301, 8.895], [1.037, 0.861, 7.452], [9.862, 9.575, 1.675]], "Zn": [[1.578, 4.505, 1.779], [7.419, 1.276, 5.923], [7.288, 5.387, 4.179], [9.384, 2.545, 3.735], [5.043, 1.532, 9.675], [3.546, 4.31, 10.779], [4.882, 10.806, 7.045], [8.355, 7.54, 9.972], [2.243, 7.106, 10.064], [9.897, 10.534, 0.002], [0.259, 8.223, 0.927]]}}, "run_times": ["r²SCAN response to a field in our DFT code, 4 runs (97 to 99 atoms): 27 to 30 s each on one H100."]}